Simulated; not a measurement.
{"material": "amorphous SiO₂/largely crystalline HfO₂ with an oxide layer of 75% Ta and 25% Al", "family": "dipole layers between amorphous silica and largely crystalline hafnia", "design": {"dopant": "Al", "codopant": "Ta", "share": 75}, "added_cations_1e14_per_cm2": {"Al": 1.81, "Ta": 5.44}, "method": "Learned potentials made this structure. NEP89 quenched the two films, and PET-MAD relaxed them, and then, with every mass set to 25 u, melted the middle of the stack at 5000 K, held it at 3200 K for 4.5 ps, cooled it to 1400 K in 9 ps and then to 100 K, and relaxed it. r²SCAN at 500 eV (PAW, Γ point, dipole correction) then relaxed it for up to 12 steps, towards 0.12 eV/Å. Atoms tagged 0 stayed where the potentials put them, and those tagged 2 moved as one body. The undoped stacks' and crystalline oxides' values were calculated beforehand in the DFT code, with the same PAW files. A threshold shift is the vacuum step of a blank, which is the same stack with a layer of HfO₂, less this stack's.", "check_against_measurements": "This method missed its check: for six elements, differences between mean shifts were 0.32 V off, where 0.25 was allowed and predicting no change gives 0.44. That supports a large change's direction, and not its size. The other quantities are unchecked. Measured with Al alone, in other stacks: +40 mV for each 10¹⁴/cm² (Suarez-Segovia et al., IEEE Electron Device Letters), and +0.12 V for 0.56 nm of its oxide (Zheng et al., IEEE Transactions on Electron Devices, 2022).", "limits": "There is no silicon channel, gate metal or fixed charge, and the layer was put at the interface by hand. The potentials have no explicit long-range electrostatics. PET-MAD's energies favour large dipoles more than r²SCAN's do, so it probably exaggerates differences between layers. The slab's free faces can set its gap. The melt's height is fixed by an assumed volume for each oxide, which the added thickness mostly repeats.", "note": "This is one small glass. Its step scatters from glass to glass by 0.6 to 1.2 V, depending on the layer, so only the mean of many is a prediction. A state's shares are as the DFT code divides it among the atoms, and another division would give other shares.", "zero_of_the_shifts": "The blank only adds HfO₂ to HfO₂, which should shift nothing, yet its vacuum step lies 0.26 ± 0.05 V from that of the stack with no layer, for an unknown cause. So the zero of these shifts is unsure by about that much, and those from the blank were mostly more negative than the measured ones.", "threshold_shift_of_all_cells_V": {"mean": 0.017, "standard_error": 0.079, "cells": 126, "mean_from_the_stack_with_no_layer": 0.278}, "r2SCAN": {"vacuum_step_hafnia_less_silica_eV": -0.233, "slab_gap_eV": 2.781, "highest_filled_state_shares": {"O": 0.95, "Si": 0.0, "Hf": 0.05, "Ta": 0.0, "Al": 0.0}, "lowest_empty_state_shares": {"O": 0.34, "Si": 0.01, "Hf": 0.01, "Ta": 0.64, "Al": 0.0}, "threshold_shift_V": -0.314, "largest_force_left_eV_per_angstrom": 0.078, "dopants": {"Al": {"effective_coordination_number": 4.39, "oxygen_bond_angstrom": 1.81, "share_of_its_oxygens_on_Si": 0.44, "share_of_its_oxygens_on_Hf": 0.44}, "Ta": {"effective_coordination_number": 4.73, "oxygen_bond_angstrom": 1.917, "share_of_its_oxygens_on_Si": 0.29, "share_of_its_oxygens_on_Hf": 0.5}}, "Si_O_Si_bridges": 41, "oxygens_on_one_Si": 14, "O_O_bonds": 0}, "structure_from_the_learned_potentials": {"cell_angstrom": [10.5, 10.5, 30.0], "elements": "O O Si Si O O O O O Si O O O Si Si Si O O Si O Si O O Si O Si O Si O O O O O O O Si Si O Si O Si Si Si O O O Si Si O Si O O O O Si O O Si O O O O O O Si O O O O O Si O Hf O O O O Hf Hf Hf O O O O O Hf O Hf O Hf O O O O Hf Hf O O Hf O O O Hf Hf Hf O O O O Hf O O Hf O O Hf Hf O O O O O O O O Hf O Hf O O O O Hf O O O Hf Hf O Hf O O Hf O O Ta O Ta Ta O O O O Ta O O O Ta O O O O Al O O O Al O O Ta", "tags": "01011100010100111110101100111011011000000010000101000001101110110101001122121222111121212111222212121112122211222112112212211112111212212221121211111111111111111111111111", "positions_angstrom": [[4.548, 9.423, 6.511], [9.902, 3.509, 9.577], [1.286, 8.733, 9.12], [0.702, 2.588, 9.936], [4.453, 9.594, 18.424], [2.048, 3.51, 10.069], [8.358, 1.677, 8.682], [8.595, 7.397, 7.975], [8.01, 4.345, 7.787], [4.443, 5.757, 10.372], [7.079, 8.586, 6.022], [0.624, 1.594, 11.199], [4.397, 6.359, 8.898], [4.321, 5.8, 7.402], [6.216, 0.606, 11.642], [5.781, 9.357, 17.534], [9.002, 8.876, 10.14], [7.756, 5.285, 12.481], [8.916, 6.225, 11.889], [0.946, 1.65, 8.664], [9.359, 7.476, 9.372], [2.76, 8.645, 8.433], [6.181, 1.024, 10.058], [4.894, 2.873, 12.6], [8.089, 6.135, 5.796], [7.242, 4.876, 6.442], [7.505, 10.148, 11.932], [3.6, 2.97, 9.92], [1.815, 7.154, 13.725], [6.336, 0.711, 5.54], [4.882, 10.424, 12.301], [7.589, 2.969, 14.588], [6.229, 2.314, 7.579], [5.624, 6.362, 11.278], [2.264, 4.376, 13.646], [0.662, 1.818, 7.053], [0.393, 9.435, 6.446], [3.767, 2.085, 8.513], [6.037, 2.273, 5.981], [2.039, 2.406, 6.477], [8.977, 3.139, 8.25], [6.831, 1.205, 8.58], [0.99, 0.084, 11.692], [0.237, 0.528, 6.147], [6.647, 10.227, 7.958], [4.456, 2.57, 5.84], [3.451, 2.866, 7.096], [8.813, 9.216, 11.727], [1.895, 8.942, 6.004], [9.506, 8.548, 16.707], [9.952, 2.892, 6.968], [6.951, 3.549, 5.47], [3.434, 4.455, 7.378], [9.718, 8.455, 5.852], [8.378, 7.651, 6.388], [3.936, 2.335, 11.358], [4.648, 4.199, 9.976], [3.227, 8.516, 6.859], [10.116, 9.977, 12.314], [10.413, 5.613, 12.214], [2.195, 0.115, 12.768], [3.613, 6.975, 6.531], [6.289, 2.063, 12.394], [5.234, 4.434, 12.89], [6.135, 9.835, 6.461], [8.805, 6.265, 10.28], [0.512, 7.299, 9.297], [8.766, 7.75, 12.461], [0.296, 9.447, 8.059], [5.799, 5.492, 6.836], [6.199, 5.756, 12.699], [1.432, 9.582, 10.478], [1.506, 0.055, 23.0], [5.341, 8.809, 22.521], [1.875, 8.83, 18.575], [0.138, 0.059, 24.473], [0.999, 4.989, 18.542], [9.343, 1.805, 24.101], [1.506, 7.055, 22.999], [9.343, 8.804, 24.103], [0.284, 8.871, 15.635], [5.726, 5.756, 16.098], [3.676, 5.199, 18.605], [5.571, 8.401, 16.308], [5.386, 7.058, 24.479], [2.022, 2.815, 15.129], [8.198, 0.055, 24.529], [5.06, 1.803, 20.448], [2.618, 1.805, 22.717], [7.851, 3.545, 19.191], [1.313, 3.481, 20.681], [3.124, 3.736, 16.642], [0.139, 7.058, 24.474], [8.198, 3.556, 24.528], [4.09, 8.804, 24.104], [6.755, 7.055, 23.006], [3.43, 9.104, 14.84], [0.091, 5.311, 22.516], [7.802, 0.151, 19.197], [7.866, 1.806, 22.717], [6.517, 3.742, 20.89], [6.515, 0.003, 20.84], [10.38, 1.552, 20.433], [1.506, 3.555, 23.0], [2.263, 6.971, 18.924], [8.197, 7.054, 24.53], [5.386, 0.057, 24.478], [7.867, 5.306, 22.716], [2.406, 6.936, 16.679], [5.298, 8.79, 20.388], [7.869, 8.805, 22.717], [5.387, 3.557, 24.48], [4.09, 5.305, 24.106], [8.92, 5.432, 19.235], [9.26, 3.357, 20.66], [4.091, 1.804, 24.106], [2.58, 0.024, 19.268], [6.334, 7.01, 20.885], [0.092, 8.81, 22.517], [5.34, 5.31, 22.522], [3.953, 3.615, 20.522], [0.138, 3.557, 24.472], [2.946, 3.556, 24.528], [8.509, 3.927, 17.166], [9.165, 0.053, 20.558], [2.545, 3.454, 19.016], [5.728, 2.86, 16.61], [6.755, 0.054, 23.006], [4.024, 0.002, 20.721], [1.427, 0.273, 20.891], [10.054, 5.036, 15.408], [2.946, 0.055, 24.528], [9.882, 5.414, 17.378], [0.091, 1.81, 22.515], [2.619, 8.806, 22.713], [3.935, 7.241, 20.039], [9.342, 5.305, 24.102], [6.754, 3.556, 23.006], [5.34, 1.811, 22.522], [10.449, 5.066, 20.475], [5.635, 0.556, 14.749], [2.945, 7.055, 24.527], [5.166, 5.365, 20.387], [2.618, 5.306, 22.715], [2.582, 0.971, 15.313], [6.801, 1.596, 15.722], [3.964, 2.331, 13.834], [1.971, 8.09, 15.367], [4.922, 4.504, 17.108], [6.114, 4.732, 18.625], [0.206, 2.729, 14.029], [0.425, 2.615, 16.498], [6.599, 1.867, 19.162], [3.767, 0.285, 13.903], [9.042, 1.815, 18.678], [10.13, 7.351, 17.599], [1.044, 1.36, 18.615], [1.75, 5.698, 12.576], [6.759, 8.84, 18.797], [3.65, 1.799, 18.845], [6.199, 6.878, 13.823], [3.023, 5.972, 11.206], [6.578, 7.276, 15.48], [1.231, 6.674, 20.622], [9.407, 9.942, 17.579], [8.789, 1.4, 16.017], [10.097, 1.215, 17.367], [6.668, 0.204, 17.161], [8.212, 7.886, 15.962], [9.395, 3.229, 15.23]]}, "structure_after_r2SCAN": {"cell_angstrom": [10.5, 10.5, 30.0], "elements": "O O Si Si O O O O O Si O O O Si Si Si O O Si O Si O O Si O Si O Si O O O O O O O Si Si O Si O Si Si Si O O O Si Si O Si O O O O Si O O Si O O O O O O Si O O O O O Si O Hf O O O O Hf Hf Hf O O O O O Hf O Hf O Hf O O O O Hf Hf O O Hf O O O Hf Hf Hf O O O O Hf O O Hf O O Hf Hf O O O O O O O O Hf O Hf O O O O Hf O O O Hf Hf O Hf O O Hf O O Ta O Ta Ta O O O O Ta O O O Ta O O O O Al O O O Al O O Ta", "tags": "01011100010100111110101100111011011000000010000101000001101110110101001122121222111121212111222212121112122211222112112212211112111212212221121211111111111111111111111111", "positions_angstrom": [[4.548, 9.423, 6.511], [9.896, 3.474, 9.589], [1.286, 8.733, 9.12], [0.668, 2.524, 9.971], [4.58, 9.09, 18.395], [2.023, 3.435, 10.16], [8.358, 1.677, 8.682], [8.595, 7.397, 7.975], [8.01, 4.345, 7.787], [4.426, 5.694, 10.358], [7.079, 8.586, 6.022], [0.567, 1.499, 11.204], [4.397, 6.359, 8.898], [4.321, 5.8, 7.402], [6.219, 0.417, 11.614], [5.878, 8.845, 17.481], [8.996, 8.788, 10.159], [7.785, 5.063, 12.364], [8.949, 6.039, 11.832], [0.946, 1.65, 8.664], [9.366, 7.415, 9.371], [2.76, 8.645, 8.433], [6.222, 0.952, 10.061], [4.896, 2.638, 12.61], [8.089, 6.135, 5.796], [7.242, 4.876, 6.442], [7.492, 9.954, 11.946], [3.578, 2.906, 9.943], [1.823, 6.741, 13.81], [6.336, 0.711, 5.54], [4.868, 10.207, 12.193], [7.705, 2.458, 14.546], [6.229, 2.314, 7.579], [5.657, 6.198, 11.255], [2.262, 3.996, 13.552], [0.662, 1.818, 7.053], [0.393, 9.435, 6.446], [3.767, 2.085, 8.513], [6.037, 2.273, 5.981], [2.039, 2.406, 6.477], [8.977, 3.139, 8.25], [6.831, 1.205, 8.58], [0.962, 0.001, 11.73], [0.237, 0.528, 6.147], [6.647, 10.227, 7.958], [4.456, 2.57, 5.84], [3.451, 2.866, 7.096], [8.82, 9.054, 11.754], [1.895, 8.942, 6.004], [9.574, 8.038, 16.662], [9.952, 2.892, 6.968], [6.951, 3.549, 5.47], [3.434, 4.455, 7.378], [9.718, 8.455, 5.852], [8.378, 7.651, 6.388], [3.958, 2.2, 11.326], [4.604, 4.143, 9.944], [3.227, 8.516, 6.859], [10.107, 9.842, 12.344], [10.427, 5.395, 12.151], [2.19, -0.017, 12.774], [3.613, 6.975, 6.531], [6.288, 1.838, 12.414], [5.256, 4.2, 12.854], [6.135, 9.835, 6.461], [8.839, 6.156, 10.224], [0.512, 7.299, 9.297], [8.805, 7.558, 12.435], [0.296, 9.447, 8.059], [5.799, 5.492, 6.836], [6.229, 5.508, 12.634], [1.423, 9.56, 10.48], [1.658, -0.554, 22.943], [5.492, 8.2, 22.464], [2.037, 8.257, 18.378], [0.289, -0.551, 24.416], [1.152, 4.448, 18.493], [9.495, 1.195, 24.044], [1.657, 6.446, 22.942], [9.495, 8.194, 24.046], [0.38, 8.376, 15.644], [5.886, 5.267, 16.043], [3.838, 4.661, 18.586], [5.579, 7.907, 16.259], [5.538, 6.448, 24.422], [2.128, 2.415, 15.081], [8.349, -0.555, 24.472], [5.18, 1.186, 20.399], [2.769, 1.196, 22.66], [7.988, 2.966, 19.16], [1.458, 2.89, 20.615], [3.264, 3.263, 16.599], [0.29, 6.448, 24.417], [8.349, 2.946, 24.47], [4.242, 8.194, 24.047], [6.906, 6.446, 22.948], [3.461, 8.706, 14.71], [0.242, 4.701, 22.459], [7.941, -0.426, 19.136], [8.017, 1.196, 22.66], [6.667, 3.17, 20.827], [6.643, -0.592, 20.778], [10.515, 0.96, 20.378], [1.657, 2.946, 22.943], [2.411, 6.405, 18.873], [8.349, 6.445, 24.473], [5.538, -0.553, 24.421], [8.018, 4.697, 22.659], [2.55, 6.34, 16.618], [5.437, 8.214, 20.343], [8.02, 8.195, 22.66], [5.538, 2.947, 24.422], [4.241, 4.695, 24.048], [9.063, 4.845, 19.198], [9.405, 2.776, 20.621], [4.242, 1.194, 24.049], [2.696, -0.557, 19.2], [6.475, 6.422, 20.816], [0.243, 8.2, 22.46], [5.491, 4.7, 22.465], [4.104, 3.03, 20.468], [0.289, 2.947, 24.415], [3.097, 2.946, 24.47], [8.634, 3.365, 17.118], [9.285, -0.516, 20.508], [2.708, 2.902, 18.984], [5.856, 2.358, 16.561], [6.907, -0.555, 22.949], [4.135, -0.592, 20.683], [1.553, -0.33, 20.82], [10.141, 4.522, 15.361], [3.097, -0.555, 24.471], [10.009, 4.848, 17.349], [0.242, 1.2, 22.458], [2.771, 8.196, 22.656], [4.063, 6.704, 19.979], [9.494, 4.695, 24.045], [6.906, 2.946, 22.948], [5.491, 1.201, 22.464], [10.597, 4.478, 20.431], [5.68, 0.136, 14.672], [3.096, 6.445, 24.47], [5.322, 4.789, 20.344], [2.77, 4.696, 22.658], [2.73, 0.587, 15.346], [6.908, 1.085, 15.675], [3.999, 2.023, 13.825], [2.096, 7.644, 15.453], [5.07, 4.016, 17.057], [6.261, 4.176, 18.566], [0.323, 2.206, 13.997], [0.541, 2.141, 16.486], [6.72, 1.284, 19.116], [3.809, -0.081, 13.874], [9.165, 1.259, 18.636], [10.137, 6.793, 17.529], [1.147, 0.746, 18.536], [1.764, 5.387, 12.555], [6.873, 8.278, 18.701], [3.753, 1.218, 18.804], [6.236, 6.577, 13.796], [3.038, 5.88, 11.229], [6.65, 6.834, 15.453], [1.38, 6.099, 20.564], [9.491, 9.415, 17.553], [8.91, 0.874, 15.967], [10.216, 0.692, 17.312], [6.767, -0.324, 17.077], [8.263, 7.478, 15.883], [9.502, 2.712, 15.193]]}, "run_times": ["melt and quench of 2 cells with the learned potential PET-MAD, 64 runs (170 atoms): 2,696 to 5,265 s each on 4 vCPUs (AMD EPYC, Intel Xeon).", "r²SCAN relaxation, 128 runs (170 atoms): 122 to 1,030 s each on 16 vCPUs (AMD EPYC, Intel Xeon).", "HSE06 single point, 4 runs (170 atoms): 577 to 1,175 s each on 16 vCPUs (Intel Xeon)."]}